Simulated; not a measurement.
{"formula": "Ti5Ge4", "space_group": "Pnma", "property": "lattice thermal conductivity", "of": {"temperature_K": 300}, "method": {"name": "the phonons' Boltzmann equation with three-phonon, four-phonon and isotope scattering but none by electrons, and wave-like tunnelling between branches, on forces from r²SCAN", "program": "The DFT code, phono3py 4.13 and FourPhonon 1.3, with our own scripts for the force constants", "known_error": "In our test on six metals, against the lattice's part in published calculations that have the electrons' scattering, three came within 15% and three were about 2 to 4 times too high, and four carbides and nitrides that we checked for their high values were 4 to 9 times too high."}, "notes": ["The conductivity is a mean over directions, for the perfect lattice as it is at 0 K, whether or not that survives to this temperature.", "The force constants were fitted to the forces in 40 randomly displaced supercells, without the long-range forces of Born charges, which need a gap.", "In r²SCAN the crystal has no gap, or one of under 0.1 eV. Heat that electrons carry, which is most of a good metal's, is left out, and so is their scattering of phonons. In our test, InAs, InSb and black phosphorus, whose calculated gaps are under 0.1 eV, came within 13% of their measured conductivities. Cu, TiC and θ-TaN came within 15% of the lattice's part in published calculations that have that scattering, but W was 4 times as high. Al was about 2 to 3.5 times as high as published even without it. TiN, HfN, TaC and NbC, which were checked for their high values, were 4 to 9 times as high as published lattice parts.", "The strongest bonds set the cubic forces' share, which says little of a loosely held atom.", "The carriers' medians are weighted by the heat that each mode carries, and that of the free path needn't be the product of the other two. These medians follow whichever modes still carry the heat, so more scattering can raise them.", "Branches are counted from the lowest at each wavevector.", "The phonons' mesh has 147 wavevectors, and a listed mode's share of the heat is that of all its equivalent wavevectors together. The modes nearest Γ also stand for the longer waves that the mesh misses, so their shares, and those of the lowest frequencies, depend on the mesh.", "Tunnelling between branches is in the conductivity, and is left out of the shares of the heat and of the medians.", "The grains' walls are taken to scatter every phonon. The values by axis within one grain have the bulk crystal's tunnelling.", "An element's sites are numbered in the order in which the structure lists them.", "The heat capacity and the diffusivity too are the vibrations' alone.", "The supercells' electrons are smeared by 0.2 eV, which weakens any anomaly that comes from the Fermi surface.", "Wavevectors q are in the reciprocal axes of the conventional cell."], "structure": {"cell": {"a": 6.651, "b": 12.793, "c": 6.757}, "sites": [["Ti", "4c", 0.1746, 0.25, 0.0033], ["Ti", "8d", 0.0142, 0.094, 0.6783], ["Ti", "8d", 0.1484, 0.6256, 0.8338], ["Ge", "4c", 0.0476, 0.25, 0.3887], ["Ge", "4c", 0.3182, 0.25, 0.6511], ["Ge", "8d", 0.1936, 0.0396, 0.037]], "relaxed_in": "r²SCAN", "starting_structure": "a calculated one from the Materials Project"}, "values": {"conductivity_W_per_m_K": 5.3, "conductivity_by_axis_W_per_m_K": {"a": 5.5, "b": 4.8, "c": 5.5}, "isotopically_pure_conductivity_W_per_m_K": 5.5, "conductivity_in_100_nm_grains_W_per_m_K": 3.6, "conductivity_by_axis_within_one_100_nm_grain_W_per_m_K": {"a": 4.0, "b": 3.1, "c": 3.7}, "frequency_below_which_heat_is_carried_in_100_nm_grains_cm-1": {"50%": 80, "90%": 173}, "percent_of_heat_by_the_lowest_three_branches_in_100_nm_grains": 47, "lattice_thermal_diffusivity_mm2_per_s": 2.2, "isochoric_heat_capacity_MJ_per_m3_K": 2.36, "heat_carriers": {"median_free_path_nm": 41, "median_speed_km_per_s": 3.4, "median_lifetime_ps": 11, "percent_of_heat_capacity_that_carries_half_the_heat": 0.7}, "frequency_below_which_heat_is_carried_cm-1": {"50%": 69, "90%": 155}, "percent_of_heat_by_frequency_cm-1": {"0 to 60": 38, "60 to 80": 23, "80 to 100": 15, "100 to 120": 7, "120 to 140": 4, "140 to 160": 4, "160 to 180": 3, "180 to 200": 2, "over 200": 4}, "percent_of_heat_by_branch": {"1": 18, "2": 21, "3": 15, "4": 13, "5": 9, "6": 1, "7 to 108": 23}, "modes_that_carry_the_most_heat": [{"branch": 4, "at": "q = (0, 1/3, 0)", "equivalent_wavevectors": 2, "frequency_cm-1": 56, "speed_km_per_s": 6.1, "lifetime_ps": 27, "percent_of_heat": 4.5}, {"branch": 3, "at": "q = (0, 0, 1/7)", "equivalent_wavevectors": 2, "frequency_cm-1": 45, "speed_km_per_s": 6.2, "lifetime_ps": 30, "percent_of_heat": 3.7}, {"branch": 5, "at": "q = (0, 1/3, 1/7)", "equivalent_wavevectors": 4, "frequency_cm-1": 72, "speed_km_per_s": 6.0, "lifetime_ps": 14, "percent_of_heat": 3.5}, {"branch": 3, "at": "q = (1/7, 0, 0)", "equivalent_wavevectors": 2, "frequency_cm-1": 45, "speed_km_per_s": 6.2, "lifetime_ps": 26, "percent_of_heat": 3.3}, {"branch": 3, "at": "q = (1/7, 0, 1/7)", "equivalent_wavevectors": 4, "frequency_cm-1": 62, "speed_km_per_s": 5.8, "lifetime_ps": 16, "percent_of_heat": 3.0}, {"branch": 5, "at": "q = (1/7, 1/3, 1/7)", "equivalent_wavevectors": 8, "frequency_cm-1": 81, "speed_km_per_s": 5.4, "lifetime_ps": 9.2, "percent_of_heat": 3.0}, {"branch": 4, "at": "q = (1/7, 1/3, 0)", "equivalent_wavevectors": 4, "frequency_cm-1": 68, "speed_km_per_s": 5.7, "lifetime_ps": 11, "percent_of_heat": 2.4}, {"branch": 1, "at": "q = (1/7, 1/3, 0)", "equivalent_wavevectors": 4, "frequency_cm-1": 42, "speed_km_per_s": 3.7, "lifetime_ps": 25, "percent_of_heat": 2.2}], "heat_capacity_weighted_anharmonic_linewidth_percent_of_frequency": 0.57, "cubic_forces_at_classical_thermal_displacements_percent_of_harmonic": 14, "four_phonon_percent_of_heat_carrying_phonons_scattering": 4, "tunnelling_percent_of_conductivity": 6}, "ground_state": {"method": "r²SCAN", "program": "dft", "energy_above_hull_meV_per_atom": 0, "magnetic_order": "none"}, "notes_on_the_results": {"notes": ["The conductivity would be 4% higher without four-phonon scattering, and unchanged in the relaxation-time approximation.", "Our own correction for the longest sound waves, which phono3py's mesh samples poorly, gives 16% of the conductivity.", "Tunnelling isn't calculated again for the mean values without four-phonon scattering, with one isotope of each element and in grains, but is held at 0.32 W/(m K).", "By the fitted force constants, the lowest optical mode at Γ is 73 cm⁻¹, moving the atoms mostly along a, with 57% of its kinetic energy on Ge (20% on Ge1 and 19% on Ge3) and 43% on Ti (20% on Ti3 and 12% on Ti1); and the lowest mode of the waves that double the cell, at q = (0, 1/2, 0), is 42 cm⁻¹, moving the atoms mostly along a, with 56% of its kinetic energy on Ge (27% on Ge3 and 15% on Ge1) and 44% on Ti (18% on Ti3 and 17% on Ti2).", "A separate calculation of its harmonic spectrum, by frozen waves, found no imaginary mode at its own wavevectors."]}, "run_times": {"this_property": ["Drawing of randomly displaced supercells: 4 s on 4 vCPUs (AMD EPYC).", "r²SCAN single point, 44 runs: from 92 s (108 atoms, 12 k-points) to 8.0 min (180 atoms, 15 k-points) on 16 vCPUs, summing to 2.5 h.", "phono3py and FourPhonon, phonon Boltzmann transport with three-phonon scattering and randomly sampled four-phonon processes, after a fit of force constants to given forces (36 atoms, 147 three-phonon q-points): 8.9 min on 16 vCPUs (Intel Xeon).", "Together these used 43 vCPU-hours."]}}